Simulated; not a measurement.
{"formula": "Sc2HBr3", "space_group": "C2/m", "property": "electric field gradients and quadrupole couplings", "method": {"name": "r²SCAN+rVV10", "program": "dft", "known_error": "In our tests on 74 crystals, none a known magnet or with a U, 83 quadrupole couplings lay typically 10% from the measured ones, but small ones can be far off, and in four salts with nearly degenerate d orbitals Fe's Mössbauer splittings were mostly 1.6 to 3 times too large."}, "notes": ["The gradients are for atoms at rest. Vzz is the tensor's principal value of largest size. A coupling is the size of eQVzz/h, for the isotope's tabulated quadrupole moment Q (Stone, IAEA, INDC(NDS)-0833, 2021). A site's number counts its element's sites in the structure's order.", "The gradients are those of the magnetic state, whose order, uneven filling of the orbitals or slight distortion can give a site a gradient or an asymmetry that the structure's symmetry forbids. Where it makes a site's atoms differ, the largest is given. An NQR line leaves out the hyperfine field of that order, which would split it.", "Our tests had no ²H.", "The remaining notes are on the crystal's structure and ground state.", "Without a U, r²SCAN+rVV10 can turn an insulating oxide or halide with moments into a metal.", "r²SCAN+rVV10 can give a metal moments that are too large, or that the real one lacks, and can choose the wrong order."], "caution": "Some of these results are doubtful; see the notes after them.", "structure": {"cell": {"a": 16.661, "b": 3.604, "c": 9.919, "beta": 109.35}, "sites": [["Sc", "4i", 0.0816, 0, 0.2641], ["Sc", "4i", 0.4203, 0, 0.0301], ["H", "4i", 0.4532, 0, 0.8492], ["Br", "4i", 0.0823, 0, 0.7607], ["Br", "4i", 0.1987, 0, 0.134], ["Br", "4i", 0.3598, 0, 0.5327]], "relaxed_in": "r²SCAN+rVV10", "starting_structure": "a calculated one from the Alexandria database"}, "values": {"sites": {"Sc1": {"Vzz_1e21_V_per_m2": 2.21, "asymmetry": 0.45, "isotope": "45Sc", "quadrupole_coupling_size_MHz": 11.7, "highest_NQR_line_MHz": 2.46}, "Sc2": {"Vzz_1e21_V_per_m2": -2.01, "asymmetry": 0.86, "isotope": "45Sc", "quadrupole_coupling_size_MHz": 10.7, "highest_NQR_line_MHz": 2.11}, "H": {"Vzz_1e21_V_per_m2": -0.02}, "Br1": {"Vzz_1e21_V_per_m2": 5.88, "asymmetry": 0.03, "Vzz_axis": "at 39° to its shortest bond (to Sc)", "isotope": "79Br", "quadrupole_coupling_size_MHz": 43.9, "highest_NQR_line_MHz": 22.0}, "Br2": {"Vzz_1e21_V_per_m2": 6.78, "asymmetry": 0.01, "Vzz_axis": "at 35° to its shortest bond (to Sc)", "isotope": "79Br", "quadrupole_coupling_size_MHz": 50.6, "highest_NQR_line_MHz": 25.3}, "Br3": {"Vzz_1e21_V_per_m2": -7.74, "asymmetry": 0.24, "Vzz_axis": "at 89° to its shortest bond (to Sc)", "isotope": "79Br", "quadrupole_coupling_size_MHz": 57.8, "highest_NQR_line_MHz": 29.2}}}, "ground_state": {"method": "r²SCAN+rVV10", "program": "dft", "energy_above_hull_meV_per_atom": 64, "magnetic_order": "ferromagnetic", "kind_of_order_is_decided_in_this_method": false}, "notes_on_the_results": {"notes": ["By Löwdin's projections, Br1's p orbital along the axis of Vzz holds 1.76 electrons, and the two across it 1.81 each on average; Br2's p orbital along the axis of Vzz holds 1.77 electrons, and the two across it 1.81 each on average; Br3's p orbital along the axis of Vzz holds 1.88 electrons, and the two across it 1.78 each on average. These counts move charge from anions to cations, so they compare only between sites with like neighbours, and to about 0.03 electron. In our tests an imbalance of under 0.2 electron followed the gradient poorly.", "At Sc1, Sc2 and H, a coarser mesh of k-points may change the gradient by up to a quarter, or by 0.04 × 10²¹ V/m² where it is small.", "At H the asymmetry comes out as 0.11, and 2H's coupling and highest NQR line as 0.0012 and 0.001 MHz. Only Vzz is given as a value, and it shows only that the gradient is near zero, since in a metal so small a one may be mostly the k-mesh's noise.", "Where the asymmetry is near 1, Vzz's sign and axis say little.", "The remaining notes are on the crystal's structure and ground state.", "The magnetic order is undecided, since the lowest states are too close to rank with confidence."]}, "run_times": {"this_property": ["r²SCAN+rVV10 single point with electric field gradients, 2 runs (12 atoms, spin-polarised): 65 s (756 k-points) and 99 s (375 k-points) on 16 vCPUs (Intel Xeon).", "r²SCAN+rVV10 single point (12 atoms, 432 k-points, spin-polarised): 1.9 min on 16 vCPUs (Intel Xeon).", "Together these used 74 vCPU-minutes."]}}